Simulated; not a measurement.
{"formula": "Sm6IrO12", "space_group": "R-3", "property": "band gap", "method": {"name": "HSE06, without phonons or spin–orbit coupling", "program": "our DFT code", "known_error": "In our one test on a magnet of a 4d or 5d metal HSE06's gap was about 2 eV wider than the measured one, and in 44 magnetic insulators of 3d metals it missed by 0.7 eV on average."}, "notes": ["Whether the gap is direct is judged in the zone of the magnetic cell, which is twice as large as the crystal's primitive cell and folds its bands.", "Real 4f levels can lie within the gap, and absorb light below it.", "Spin–orbit coupling, which is left out, may change this gap.", "The remaining notes are on the crystal's structure and ground state.", "Sm is calculated as trivalent, with its 4f electrons held in the core, so their moment and levels are left out. Its PAW file is pslibrary's, regenerated with an added f projector that was set by agreement with VASP.", "Sm's empty 4f level may really lie below the conduction band, and narrow the gap.", "The ground state's values with spin–orbit coupling are our DFT code's without it, plus the changes that VASP finds in r²SCAN, since our DFT code can't add it with our PAW files that hold 4f electrons in the core.", "The magnetic orders were compared without spin–orbit coupling, which is strong on Ir, and can change which is lowest.", "r²SCAN can choose the wrong magnetic order, or give one to a crystal that really has none."], "caution": "The crystal's structure or ground state is in some doubt; see the notes after the results.", "values": {"band_gap_eV": 2.13, "gap_type": "indirect, but nearly direct", "least_direct_gap_eV": 2.15, "band_gap_with_spin_orbit_eV": null}, "structure": {"cell": {"a": 9.987, "c": 9.567}, "sites": [["Sm", "18f", 0.0455, 0.2565, 0.6448], ["Ir", "3a", 0, 0, 0], ["O", "18f", 0.0359, 0.2255, 0.4028], ["O", "18f", 0.0424, 0.1829, 0.8914]], "relaxed_in": "r²SCAN", "starting_structure": "a calculated one from the Alexandria database"}, "ground_state": {"method": "r²SCAN", "program": "our DFT code", "energy_above_hull_meV_per_atom": 0, "band_gap_eV": 1.08, "band_gap_with_spin_orbit_eV": 0.91, "magnetic_order_without_4f_moments": "antiferromagnetic"}, "notes_on_the_results": {"notes": ["HSE06 with spin–orbit coupling isn't set up here for magnets. The change that the coupling makes in VASP's r²SCAN would leave a gap of 1.96 eV, but what it does to this partly filled shell there needn't hold in HSE06.", "The remaining notes are on the crystal's structure and ground state.", "The ground state's band edges weren't searched for again with spin–orbit coupling, so its gap with that may be too wide."]}, "run_times": {"this_property": ["Our DFT code, HSE06 single point with band energies (38 atoms, 18 k-points, bands at 6 k-points, spin-polarised): 22 min on 32 vCPUs (Intel Xeon)."]}}